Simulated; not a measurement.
{"formula": "Ba5Ti2N6", "space_group": "P-1", "property": "large polarons", "method": {"name": "r²SCAN, by Fröhlich's model and Feynman's solution of it, from the band masses, the Born charges and the vibrations at Γ", "program": "dft", "known_error": "In our tests on six simple semiconductors and halides, the electrons' coupling lay within 20% of the value that follows from measurements in five (listed by Devreese, arXiv:cond-mat/0004497) and was half of it in CuCl (whose measured phonon we took from memory), and holes, edges of d or f bands and compounds of Pb, Bi or Po weren't tested."}, "notes": ["Masses are in electron masses, at the polar phonons' energy from each band edge, and α is the Fröhlich coupling. The model leaves out short-range forces, which can trap a carrier whatever its α.", "Here k is in the reciprocal vectors of the cell that is given.", "The remaining notes are on the crystal's structure and ground state.", "The gap in r²SCAN is typically 20 to 30% too narrow, by our tests."], "values": {"electron_frohlich_coupling": 2.05, "electron_polaron_binding_meV": 94, "electron_polaron_mass_m_e": 1.6, "hole_frohlich_coupling": null, "hole_polaron_binding_meV": null, "hole_polaron_mass_m_e": null, "mean_longitudinal_polar_phonon_meV": 45}, "structure": {"cell": {"a": 6.546, "b": 9.455, "c": 9.835, "alpha": 106.36, "beta": 101.71, "gamma": 108.93}, "sites": [["Ba", "2i", 0.0369, 0.224, 0.047], ["Ba", "2i", 0.1588, 0.3626, 0.446], ["Ba", "2i", 0.1934, 0.4834, 0.8593], ["Ba", "2i", 0.2071, 0.9464, 0.3973], ["Ba", "2i", 0.4248, 0.0906, 0.8753], ["Ti", "2i", 0.4452, 0.6529, 0.3081], ["Ti", "2i", 0.469, 0.7426, 0.7081], ["N", "2i", 0.2331, 0.7453, 0.795], ["N", "2i", 0.2432, 0.6623, 0.1491], ["N", "2i", 0.2548, 0.1986, 0.6659], ["N", "2i", 0.2632, 0.0665, 0.1767], ["N", "2i", 0.3746, 0.7175, 0.4964], ["N", "2i", 0.4557, 0.4369, 0.2734]], "relaxed_in": "r²SCAN", "starting_structure": "a calculated one from the Materials Project"}, "ground_state": {"method": "r²SCAN", "program": "dft", "energy_above_hull_meV_per_atom": 0, "magnetic_order": "none"}, "notes_on_the_results": {"notes": ["ε∞ is 6.54 and ε₀ is 21.9, and 1/ε∞ − 1/ε₀, as a mean over directions, is 0.107. The longitudinal polar modes that screen most lie between 24 and 88 meV. One mean stands for them only roughly.", "Electrons, at the zone-boundary point k = (0.5, 0, 0): the conductivity mass is 1.1, and α uses ⟨√m⟩² = 1.1. Summed over the polar modes, α is 2.05, and with a mean phonon of 45 meV the length √(ħ/2mω) is 8.8 Å. The polaron is bound by 94.5 meV, and its mass is 1.6.", "Holes, at a point near k = (0.21, 0.03, −0.11): the conductivity mass is 1.4, and α uses ⟨√m⟩² = 2.9. Summed over the polar modes, α is 3.39, and with a mean phonon of 44 meV the length √(ħ/2mω) is 5.4 Å. That is only a few atomic spacings, so the model's values are rough, and the carrier may well trap itself and hop. The polaron is bound by 158 meV, and its mass is 2.3. With the band's anisotropy, the coupling is taken to add to the polaron's mass as α = 2.65 would in a round band. By direction and band, the masses run from about 1.6 to 17 or more, so one mass stands for them only roughly. None of these numbers for the holes counts as a value, since in some directions their band turns back short of the energy at which its mass is fitted, which can make the conductivity mass several times too light, and since in r²SCAN another valley at a point near k = (−0.04, 0.2, 0.33), or a flat stretch of the band, lies within 0.05 eV of their edge, and the model leaves that out."]}, "run_times": {"this_property": ["r²SCAN DFPT Γ-point phonons, permittivity and Born charges with their ground state (26 atoms, 36 k-points, further k-points of its own for the field's response): 2.3 min on 16 vCPUs (AMD EPYC).", "r²SCAN single point with band energies, 5 runs (26 atoms, 24 k-points): from 11 s (bands at 1 k-point) to 72 s (bands at 393 k-points) on 16 vCPUs, summing to 2.9 min.", "Together these used 84 vCPU-minutes."]}}